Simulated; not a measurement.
{"formula": "RbLiMg(BH4)4", "space_group": "Aea2", "property": "electric field gradients and quadrupole couplings", "method": {"name": "r²SCAN", "program": "dft", "known_error": "In our tests on 74 crystals, 83 quadrupole couplings of various elements lay typically 10% from the measured ones, and within 25% four times in five, though small ones can be far off."}, "notes": ["The gradients are for atoms at rest. Vzz is the tensor's principal value of largest size. A coupling is the size of eQVzz/h, for the isotope's tabulated quadrupole moment Q (Stone, IAEA, INDC(NDS)-0833, 2021). A site's number counts its element's sites in the structure's order.", "Our tests had no ²H.", "The remaining notes are on the crystal's structure and ground state.", "The gap in r²SCAN is typically 20 to 30% too narrow, by our tests."], "values": {"sites": {"Rb": {"Vzz_1e21_V_per_m2": 1.39, "asymmetry": 0.4, "isotope": "87Rb", "quadrupole_coupling_size_MHz": 4.47, "highest_NQR_line_MHz": 2.29}, "Li": {"Vzz_1e21_V_per_m2": -0.062, "asymmetry": 0.57, "isotope": "7Li", "quadrupole_coupling_size_MHz": 0.06, "highest_NQR_line_MHz": 0.032}, "Mg": {"Vzz_1e21_V_per_m2": 0.71, "asymmetry": 0.74, "isotope": "25Mg", "quadrupole_coupling_size_MHz": 3.43, "highest_NQR_line_MHz": 0.948}, "B1": {"Vzz_1e21_V_per_m2": -0.64, "asymmetry": 0.48, "Vzz_axis": "at 16° to the line to its nearest atom, an H", "isotope": "11B", "quadrupole_coupling_size_MHz": 0.632, "highest_NQR_line_MHz": 0.328}, "B2": {"Vzz_1e21_V_per_m2": -0.44, "asymmetry": 0.34, "Vzz_axis": "at 30° to the line to its nearest atom, an H", "isotope": "11B", "quadrupole_coupling_size_MHz": 0.428, "highest_NQR_line_MHz": 0.218}, "H1": {"Vzz_1e21_V_per_m2": 1.64, "asymmetry": 0.31, "isotope": "2H", "quadrupole_coupling_size_MHz": 0.113, "highest_NQR_line_MHz": 0.094}, "H2": {"Vzz_1e21_V_per_m2": 1.81, "asymmetry": 0.16, "isotope": "2H", "quadrupole_coupling_size_MHz": 0.125, "highest_NQR_line_MHz": 0.099}, "H3": {"Vzz_1e21_V_per_m2": 1.68, "asymmetry": 0.23, "isotope": "2H", "quadrupole_coupling_size_MHz": 0.116, "highest_NQR_line_MHz": 0.093}, "H4": {"Vzz_1e21_V_per_m2": 1.83, "asymmetry": 0.1, "isotope": "2H", "quadrupole_coupling_size_MHz": 0.126, "highest_NQR_line_MHz": 0.098}, "H5": {"Vzz_1e21_V_per_m2": 1.67, "asymmetry": 0.17, "isotope": "2H", "quadrupole_coupling_size_MHz": 0.115, "highest_NQR_line_MHz": 0.091}, "H6": {"Vzz_1e21_V_per_m2": 1.66, "asymmetry": 0.25, "isotope": "2H", "quadrupole_coupling_size_MHz": 0.115, "highest_NQR_line_MHz": 0.093}, "H7": {"Vzz_1e21_V_per_m2": 1.91, "asymmetry": 0.05, "isotope": "2H", "quadrupole_coupling_size_MHz": 0.132, "highest_NQR_line_MHz": 0.101}, "H8": {"Vzz_1e21_V_per_m2": 1.83, "asymmetry": 0.11, "isotope": "2H", "quadrupole_coupling_size_MHz": 0.126, "highest_NQR_line_MHz": 0.098}}}, "structure": {"cell": {"a": 8.125, "b": 9.374, "c": 12.339}, "sites": [["Rb", "4a", 0, 0, -0.0001], ["Li", "4a", 0, 0, 0.3568], ["Mg", "4a", 0, 0, 0.6415], ["B", "8b", 0.1065, 0.1669, 0.5054], ["B", "8b", 0.2444, 0.4976, 0.2531], ["H", "8b", 0.019, 0.1971, 0.5837], ["H", "8b", 0.0249, 0.1888, 0.4244], ["H", "8b", 0.1309, 0.0822, 0.768], ["H", "8b", 0.137, 0.0679, 0.2258], ["H", "8b", 0.1481, 0.0411, 0.5084], ["H", "8b", 0.2148, 0.4099, 0.1817], ["H", "8b", 0.2281, 0.2402, 0.5085], ["H", "8b", 0.2347, 0.4293, 0.8354]], "relaxed_in": "r²SCAN", "starting_structure": "a calculated one from the Alexandria database"}, "ground_state": {"method": "r²SCAN", "program": "dft", "energy_above_hull_meV_per_atom": 0, "magnetic_order": "none"}, "notes_on_the_results": {"notes": ["By Löwdin's projections, B1's p orbital along the axis of Vzz holds 1.03 electrons, and the two across it 0.93 each on average; B2's p orbital along the axis of Vzz holds 0.99 electrons, and the two across it 0.95 each on average. These counts move charge from anions to cations, so they compare only between sites with like neighbours, and to about 0.03 electron. In our tests an imbalance of under 0.2 electron followed the gradient poorly."]}, "run_times": {"this_property": ["r²SCAN single point with electric field gradients (46 atoms, 105 k-points): 5 s on 16 vCPUs (AMD EPYC).", "r²SCAN single point (46 atoms, 105 k-points): 12 s on 16 vCPUs (Intel Xeon).", "Together these used 4.5 vCPU-minutes."]}}